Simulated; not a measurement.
{"formula": "Pd6BiTe", "space_group": "P4/mmm", "property": "Bader charges", "method": {"name": "r²SCAN, with Bader's analysis of the density", "program": "our DFT code", "known_error": "In our tests on over 100 crystals, our DFT code's and VASP's mean charges of an element differed by 0.01 e in the median, and by about 0.3 e at most, in perchlorates, where our DFT code's match a calculation with all the electrons."}, "notes": ["Sites are numbered by element in the order of the structure's list, and are given only where an element's atoms differ by 0.05 e or more.", "A Bader charge is not an oxidation state: in a salt it's usually smaller, and in an alloy it also counts how the atoms share the space.", "Our own script averages the atoms' charges, and gives any maximum of the density on a bond between two like atoms of a non-metal or metalloid to those atoms.", "Electrons between the atoms, as in an electride, count as an atom's unless the density has a maximum there.", "The values leave out spin–orbit coupling."], "values": {"mean_charges_e": {"Pd": -0.15, "Bi": 0.7, "Te": 0.22}, "charges_of_unlike_sites_e": {"Pd1": -0.21, "Pd2": -0.09, "Pd3": -0.15}, "mean_basin_volumes_Å3": {"Pd": 16.3, "Bi": 18.5, "Te": 20.0}}, "structure": {"cell": {"a": 4.076, "c": 8.212}, "sites": [["Pd", "1a", 0, 0, 0], ["Pd", "1b", 0, 0, 0.5], ["Pd", "4i", 0, 0.5, 0.249], ["Bi", "1c", 0.5, 0.5, 0], ["Te", "1d", 0.5, 0.5, 0.5]], "relaxed_in": "r²SCAN", "starting_structure": "a calculated one from the Alexandria database"}, "ground_state": {"method": "r²SCAN", "program": "our DFT code", "energy_above_hull_meV_per_atom": 83, "magnetic_order": "none"}, "run_times": {"this_property": ["Our DFT code, r²SCAN single point with Bader charges (8 atoms, 648 k-points): 31 s on 4 vCPUs (Intel Xeon)."]}}